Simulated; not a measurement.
{"property": "core-level binding energies and their shifts (XPS)", "surface": "bare Cu(111)", "species": "What this step leaves on the surface.", "step": "Ligand's decomposition on a metal, on bare Cu(111): first OH is adsorbed alone; and in this step it breaks at its O–H bond", "equation": "OH* → O* + H*", "notation": "A star marks what is bound to the surface.", "molecules": ["H₂O, water"], "structure_from": "r²SCAN+rVV10 in our DFT code relaxed it, after a search with a learned potential. Nothing here shows that the step occurs, and the product may have lower forms.", "series": ["Core levels after a step on several surfaces: first OH is adsorbed alone; and in this step it breaks at its O–H bond, changing the surface"], "slab": "The slab was cut from the bulk crystal, with 4 atomic layers. The lowest 2 are held at the bulk's places. Here its cell has 64 Cu, O and H in all, on 0.88 nm², which makes 1.14 of the added species per nm².", "definition": "A binding energy is the energy that takes one electron out of that atom's core shell, with the other electrons relaxed and the nuclei held, as in the main line of an X-ray photoelectron spectrum (XPS). It counts from the Fermi level. For a shift from a gas, the clean face's work function is added. A shift is this line less the other, so that a positive one is a higher binding energy. Its initial-state part is the change in the depth of the shell's Kohn–Sham level without a hole, and its final-state part is the rest, which is negative where the hole is better screened. Satellites, multiplets and vibrations are left out.", "method": "Plane-wave PAW DFT in VASP 6.6.1, in r²SCAN, RPBE and PBEsol, all on that one structure, with a cutoff of 450 eV, real-space projectors, Gaussian smearing of 0.15 eV, a shifted 4×4 mesh, and the Coulomb kernel cut off across the vacuum. The PAW files are Cu, O and H. Each energy is the difference of two self-consistent total energies, with and without the hole (ΔSCF). The hole is spherical and has no spin, and the rest of the core is frozen. The runs have no spin. The electron goes to the Fermi level. Our own classical correction, for a charge and its mirror image with the calculated dipole, takes out the repulsion of the hole's periodic images. Charges are Bader's, from critic2, and count the hole's own. They're only a rough guide to a shift, since a hole makes its atom's basin swell, and the border between two atoms of one element moves easily. So a species' gain of Bader electrons overstates what the hole draws from the slab, most of all where its atom is bonded to the surface. A bond here is a distance within about 0.4 Å of the sum of two covalent radii.", "scale": "The calculation gives only differences, so each functional is made to match one measured line of each element, which no shift depends on: O 1s at 539.9 eV in H2O gas (as given by Ozaki et al., 2016); Cu 2p3/2 at 932.7 eV from the Fermi level in copper (as given by the X-Ray Data Booklet).", "known_errors": "Our lab check was on faces of metals, clean and with atoms or small molecules. r²SCAN missed 19 measured shifts of the substrate's own top atoms by 0.07 eV on average, or 20% of their mean size (RPBE by 0.06 eV and PBEsol by 0.06 eV), and by 0.1 at most, and had the right sign in 15 of the 15 of 0.2 eV or more. It missed 34 binding energies by 0.20 eV on average, or 0.05% (RPBE by 0.26 eV and PBEsol by 0.27 eV), and by 0.7 at most. In a change of those from one species or surface to another it missed by 0.29 eV, or 23% of the changes' mean size. That met our own marks. On the molecules by which we chose the PAW files, r²SCAN's shifts differed on average from those of all-electron PySCF, whose whole core relaxes, by 0.03 eV for O (2%; 8 molecules; 0.05 eV in the final-state part alone) and 0.09 eV for Cu (16%; 3 molecules; 0.10 eV in the final-state part alone). In tests on Al, Cu or Ru, a line moved by 0.02 eV on average and 0.07 at most with the holes twice as far apart, at the same coverage (6 holes, in PBEsol); by 0.01 eV on average and 0.02 at most with a finer k-mesh (6 holes, in PBEsol); by 0.04 eV on average and 0.14 at most with a cutoff of 600 eV and exact projectors (6 holes, in r²SCAN). At the top of a tall species the holes' distance moved one by 0.11 eV. No thicker slab of a metal was tested. No shift of a surface species from a free molecule was checked against measurements, and such a one also has the error of the face's vacuum level. The lines are for this coverage, and include the field of the species in the other cells. In three PBEsol tests outside metals, a quarter of the coverage moved a line by 0.14 to 0.37 eV, or 14 to 27% of the species' change to the vacuum level. A line also depends on its structure: bonds 0.02 Å shorter moved one molecule's Hf 4f by 0.22 eV.", "substrate": {"about": "Its own lines are of a hole in a supercell of 64 atoms of the bulk crystal, at the slab's calculated lattice. The scales' crystals have lattices of their own, so even a pure metal's line can differ a little from the one that sets its scale.", "binding_energy_eV": {"Cu 2p3/2": {"r²SCAN": 932.8, "RPBE": 932.81, "PBEsol": 932.81}}, "clean_face's_work_function_eV": {"r²SCAN": 4.85, "RPBE": 4.61, "PBEsol": 4.92}, "work_function_with_the_species_in_r²SCAN_eV": 5.11}, "lines": [{"line": "O 1s", "atom": "O1", "which_is": "O, bonded to 3 Cu of the surface", "atoms_like_it_with_itself": 1, "bond_lengths_ang": {"surface Cu": [1.86, 1.86, 1.89]}, "height_over_the_clean_face's_outermost_heavy_atom_ang": 1.2, "binding_energy_eV": {"r²SCAN": 528.64, "RPBE": 528.79, "PBEsol": 529.0}, "shifts": [{"from": "free H2O's O bonded to 2 H", "eV": {"r²SCAN": -6.41, "RPBE": -6.5, "PBEsol": -5.97}, "initial-state_part_in_r²SCAN_eV": 0.12, "final-state_part_in_r²SCAN_eV": -6.53}], "in_r²SCAN": {"bader_charge_without_and_with_the_hole_e": [-0.97, -0.72], "species'_gain_of_bader_electrons_with_the_hole": 0.76, "correction_for_the_hole's_images_already_included_eV": 0.0}}, {"line": "Cu 2p3/2", "atom": "Cu2", "which_is": "surface Cu bonded to H and 9 Cu, and to O of the species", "atoms_like_it_with_itself": 1, "bond_lengths_ang": {"H": [1.73], "Cu": "2.47 to 2.66", "species O": [1.89]}, "height_over_the_clean_face's_outermost_heavy_atom_ang": 0.2, "binding_energy_eV": {"r²SCAN": 932.46, "RPBE": 932.5, "PBEsol": 932.53}, "shifts": [{"from": "the substrate's own line", "eV": {"r²SCAN": -0.34, "RPBE": -0.31, "PBEsol": -0.28}, "initial-state_part_in_r²SCAN_eV": -0.08, "final-state_part_in_r²SCAN_eV": -0.26}], "in_r²SCAN": {"bader_charge_without_and_with_the_hole_e": [0.35, 0.83], "correction_for_the_hole's_images_already_included_eV": 0.0}}, {"line": "Cu 2p3/2", "atom": "Cu3", "which_is": "surface Cu bonded to H and 9 Cu", "atoms_like_it_with_itself": 2, "bond_lengths_ang": {"H": [1.71], "Cu": "2.47 to 2.55"}, "height_over_the_clean_face's_outermost_heavy_atom_ang": 0.0, "binding_energy_eV": {"r²SCAN": 932.7, "RPBE": 932.73, "PBEsol": 932.73}, "shifts": [{"from": "the substrate's own line", "eV": {"r²SCAN": -0.1, "RPBE": -0.08, "PBEsol": -0.08}, "initial-state_part_in_r²SCAN_eV": -0.11, "final-state_part_in_r²SCAN_eV": 0.01}], "in_r²SCAN": {"bader_charge_without_and_with_the_hole_e": [0.07, 0.56], "correction_for_the_hole's_images_already_included_eV": 0.0}}, {"line": "Cu 2p3/2", "atom": "Cu4", "which_is": "surface Cu bonded to 9 Cu, and to O of the species", "atoms_like_it_with_itself": 2, "bond_lengths_ang": {"Cu": "2.47 to 2.66", "species O": [1.86]}, "height_over_the_clean_face's_outermost_heavy_atom_ang": 0.1, "binding_energy_eV": {"r²SCAN": 932.39, "RPBE": 932.42, "PBEsol": 932.44}, "shifts": [{"from": "the substrate's own line", "eV": {"r²SCAN": -0.41, "RPBE": -0.39, "PBEsol": -0.38}, "initial-state_part_in_r²SCAN_eV": -0.11, "final-state_part_in_r²SCAN_eV": -0.3}], "in_r²SCAN": {"bader_charge_without_and_with_the_hole_e": [0.25, 0.72], "correction_for_the_hole's_images_already_included_eV": 0.0}}], "agreement_of_the_functionals": {"shifts_whose_sign_they_agree_on": 3, "shifts_whose_sign_they_disagree_on": 0, "other_shifts_within_0.1_eV_of_zero_in_one_or_more": 1, "their_mean_span": "0.16 eV, or 9% of the shifts' mean size"}, "clean_face's_top_atoms'_binding_energies_in_r²SCAN_eV": ["Cu bonded to 9 Cu, 0.0 Å deep: 932.48", "Cu bonded to 12 Cu, 2.0 Å deep: 932.77"], "structure": {"about": "In Å, with z along the outward normal. The atoms with lines are numbered, and the rest of the species and the slab's nearest atoms follow.", "cell_ang": [[10.07, 0.0, 0.0], [-5.035, 8.721, 0.0], [0.0, 0.0, 18.0]], "atoms": ["O1 0.00 0.00 0.00", "Cu2 -1.39 0.80 -1.00", "Cu3 -2.59 2.95 -1.14", "Cu4 1.27 0.80 -1.09", "H -2.70 1.56 -0.15", "Cu -0.06 -1.50 -1.09", "Cu -3.85 0.77 -1.14", "Cu 2.47 2.96 -1.19", "Cu 3.74 0.77 -1.19", "Cu -3.83 5.10 -1.19", "Cu 2.44 1.48 -3.19", "Cu -3.83 3.66 -3.22", "Cu -1.33 3.66 -3.20", "Cu -5.11 2.95 -1.18", "Cu -1.32 5.12 -1.18", "Cu -2.56 1.48 -3.21", "Cu -0.05 2.99 -1.19", "Cu 2.49 -1.44 -1.19", "Cu -0.07 1.48 -3.18", "Cu -2.61 -1.45 -1.19", "Cu 1.20 -0.69 -3.19", "Cu -1.31 -0.68 -3.18", "Cu 4.99 1.49 -3.22", "Cu 2.46 -2.87 -3.21", "Cu 1.20 3.66 -3.21", "Cu 3.72 -0.69 -3.21"]}, "run_times": ["the ground state of a slab in VASP, in PBEsol and then RPBE and then r²SCAN (66 atoms): 1,414 s on 16 vCPUs (Intel Xeon).", "a core hole of a slab in VASP, in PBEsol and then RPBE and then r²SCAN, 4 runs (66 atoms): 1,125 to 1,483 s each on 16 vCPUs (AMD EPYC, Intel Xeon)."]}